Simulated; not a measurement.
{"formula": "Cs2Sc2USe6", "space_group": "C2/m", "property": "Bader charges", "method": {"name": "r²SCAN+rVV10, with Bader's analysis of the density", "program": "our DFT code", "known_error": "In our tests on over 100 crystals, our DFT code's and VASP's mean charges of an element differed by 0.01 e in the median, and by about 0.3 e at most, in perchlorates, where our DFT code's match a calculation with all the electrons."}, "notes": ["A Bader charge is not an oxidation state: in a salt it's usually smaller, and in an alloy it also counts how the atoms share the space.", "Our own script averages the atoms' charges, and gives any maximum of the density on a bond between two like atoms of a non-metal or metalloid to those atoms.", "The values leave out spin–orbit coupling.", "The remaining notes are on the crystal's structure and ground state.", "A partly filled 5f shell has several states in r²SCAN, and a calculation can end in one that is up to 0.1 eV per atom above the lowest, with another gap and another ranking of the magnetic orders.", "The ground state's moments on uranium are the spins alone, without the orbital moments that spin–orbit coupling brings. The real moments on uranium, and their order, may be quite different, or they may vanish.", "r²SCAN puts the filled 5f levels of uranium too high and the empty ones too low, so the real gap may be much wider than r²SCAN's.", "With spin–orbit coupling a gap in r²SCAN+rVV10 is usually too narrow, so it needn't be nearer the real one than the gap without.", "r²SCAN+rVV10 can choose the wrong magnetic order, or give one to a crystal that really has none."], "caution": "The crystal's structure or ground state is in some doubt; see the notes after the results.", "values": {"mean_charges_e": {"Cs": 0.8, "Sc": 1.81, "U": 1.99, "Se": -1.2}, "mean_basin_volumes_Å3": {"Cs": 37.7, "Sc": 10.9, "U": 20.6, "Se": 36.6}}, "structure": {"cell": {"a": 6.964, "b": 12.02, "c": 8.744, "beta": 104.99}, "sites": [["Cs", "4g", 0, 0.166, 0], ["Sc", "4h", 0, 0.3343, 0.5], ["U", "2c", 0, 0, 0.5], ["Se", "4i", 0.2883, 0, 0.3199], ["Se", "8j", 0.2314, 0.1711, 0.6785]], "relaxed_in": "r²SCAN+rVV10", "starting_structure": "a calculated one from the Alexandria database"}, "ground_state": {"method": "r²SCAN+rVV10", "program": "our DFT code", "energy_above_hull_meV_per_atom": 0, "magnetic_order": "antiferromagnetic", "kind_of_order_is_decided_in_this_method": false}, "notes_on_the_results": {"notes": ["The basins leave out 5% of the cell, where the density is under 0.001 electrons per bohr³.", "The remaining notes are on the crystal's structure and ground state.", "The magnetic order is undecided, since the orders that were compared may have ended in different structures or states.", "The ground state's band edges weren't searched for again with spin–orbit coupling, so its gap with that may be too wide."]}, "run_times": {"this_property": ["Our DFT code, r²SCAN+rVV10 single point with Bader charges (22 atoms, 64 k-points, spin-polarised): 18 min on 16 vCPUs (Intel Xeon)."]}}